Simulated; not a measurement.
{"formula": "NaCd2CrF8", "space_group": "Cmmm", "property": "effective masses", "method": {"name": "r²SCAN+U without spin–orbit coupling or phonons, as the bare bands' conductivity masses, averaged over each edge's carriers at 300 K", "program": "The DFT code and BoltzTraP2 26.3.1"}, "notes": ["A carrier's mass is the harmonic mean over directions.", "The distance to the next band is the least at one k-point, among the states within 0.1 eV of the edge.", "A density-of-states mass is that of one band with both spins which would hold as many carriers.", "The moments are held in their order, which a real crystal may have lost at 300 K. Another order, even of nearly the same energy, can halve or double a heavy mass.", "Values are capped at 50 mₑ. A heavier mass is only rough, and the interpolation's noise can make it far too light.", "These masses can depend strongly on the U, and with the same U two codes differed by a quarter in one of our tests. Real carriers in such a crystal may hop as small polarons, which are left out.", "Coordinates of k are in the reciprocal axes of the conventional cell.", "The remaining notes are on the crystal's structure and ground state.", "In our tests on five chlorides and bromides, the gap in r²SCAN with a U was up to 1.5 eV too narrow. We have tested no fluoride, whose gap may be several eV too narrow.", "r²SCAN+U can choose the wrong magnetic order, or give one to a crystal that really has none."], "caution": "Some of these results are doubtful; see the notes after them.", "values": {"electron_mass_mₑ": 1.6, "electron_masses_by_direction_mₑ": {"along a": 0.86, "along b": 2.3, "along c": 3.3}, "electron_density_of_states_mass_mₑ": 1.1, "effective_density_of_conduction_states_at_300_K_per_cm3": 2.9e+19, "conduction_bottom_at": "zone-boundary point k = (0, 1, 0)", "distance_to_the_next_conduction_band_of_its_spin_eV": 0.72, "distance_to_the_conduction_bottom_of_the_other_spin_eV": 0.31, "hole_mass_mₑ": 27, "hole_masses_by_direction_mₑ": {"along a": 18, "along c": 29, "along b": "over 50"}, "hole_density_of_states_mass_mₑ": 17, "effective_density_of_valence_states_at_300_K_per_cm3": 1.7e+21, "valence_top_at": "Γ", "distance_to_the_next_valence_band_of_its_spin_eV": 0.0, "distance_to_the_valence_top_of_the_other_spin_eV": 1.39}, "structure": {"cell": {"a": 6.967, "b": 7.003, "c": 6.829}, "sites": [["Na", "2a", 0, 0, 0], ["Cd", "4l", 0, 0.5, 0.2511], ["Cr", "2d", 0, 0, 0.5], ["F", "4g", 0.3067, 0, 0], ["F", "4h", 0.2793, 0, 0.5], ["F", "8n", 0, 0.1849, 0.2942]], "relaxed_in": "r²SCAN+U (U = 1 eV on Cr)", "starting_structure": "a calculated one from the Alexandria database"}, "ground_state": {"method": "r²SCAN+U", "program": "dft", "energy_above_hull_meV_per_atom": 32, "magnetic_order": "ferromagnetic", "kind_of_order_is_decided_in_this_method": false}, "notes_on_the_results": {"notes": ["Holes, whose edge lies at Γ: 17.5 mₑ along a, 29.1 along c and 56 along b, with a harmonic mean of 27.4. Their density-of-states mass, that of one band with both spins which would hold as many carriers as all their valleys do, is 16.5 mₑ. At the edge's own wavevector, the next band of its spin lies 0.07 eV lower. Among the states within 0.1 eV of the edge, that vertical distance falls to zero. The other spin's edge lies about 1.39 eV lower.", "The remaining notes are on the crystal's structure and ground state.", "The magnetic order is undecided, since the lowest states are too close to rank with confidence.", "The gap depends on the order: in r²SCAN+U and on the same k-points, another state, with opposed spins and no net moment, has a gap that is 0.08 eV wider."], "on_the_method": {"known_error": "We have no test on magnets or on bands as narrow as its holes', whose masses depend strongly on the functional and the U, and whose real carriers often hop as small polarons."}}, "run_times": {"this_property": ["r²SCAN+U single point with band energies, 5 runs (12 atoms, 256 k-points, spin-polarised): from 13 s (bands at 62 k-points) to 23 s (bands at 320 k-points) on 16 vCPUs (Intel Xeon), summing to 94 s.", "BoltzTraP2, band interpolation and Boltzmann transport (12 atoms, 5 bands, 542 irreducible k-points): 5 s on 4 vCPUs (AMD EPYC).", "Together these used 25 vCPU-minutes."]}}